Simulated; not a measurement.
{"film": "amorphous InGaZnO₄ (cooled at 270 K/ps)", "defect": "one added H", "method": "Plane-wave PAW DFT in VASP 6.6.1, with the potentials In_d, Ga_d_GW, Zn, O and H, at 450 eV, in a periodic amorphous cell of about 72 metal atoms, made self-consistent at the one k-point (¼, ¼, ¼). Each run begins with a rough one in PBEsol, which in a charged cell gives a BRMIX warning, as it starts from neutral atoms. Every run is a single point at a structure that r²SCAN relaxed in our DFT code, in a cell that a learned potential had quenched. A defect's structure is a minimum from a search about one site. It needn't be the lowest there, nor its charge the stable one. The cell has one defect for about 100 O, and a uniform background cancels any charge. Its O are matched to the perfect film's by the least movement, which also names any vacant site, and a distance from the defect is from the nearest of that site and its H. The O K edge is the absorption of X-rays by one O's 1s electron, in the dipole approximation, as the mean of three polarisations. The cell is made self-consistent, without spin, with a whole 1s electron or half of one taken from that O and from the cell, in the meta-GGA r²SCAN or LAK. With that density held, the empty levels are found at four special k-points. A line's energy is its level, plus the cost in total energy of the whole hole in the same functional, plus one constant for each method, which puts crystalline ZnO's highest peak at 537.6 eV, the median of seven published spectra, which span 1.1 eV. Lines are Gaussians, 1 eV wide at half height, and there are no vibrations or excitations of a second electron. Everything is for 528 to 548 eV. The edge is where the cross-section first reaches 0.25 Mb, the mean energy is weighted by it, and a peak is a maximum that stands out by 3% of the highest. An initial-state shift is the depth of r²SCAN's 1s level with no hole, less the mean in the perfect cell. For that, the levels of the half of the atoms that lie furthest from the defect are aligned with the perfect cell's. The O is the hydroxyl's, or at a vacancy the one within 4 Å whose level the vacancy changes most, up or down. It's compared with the O at the same site of the perfect film. A film's spectrum would be the mean over all its O. The initial-state shifts aren't corrected for the charged defect's periodic images or background. In, Ga and Zn count as bonded to O within 2.65, 2.35 and 2.5 Å, and to H within 2.45, 2.2 and 2.25, and H to O within 1.3.", "film's_making": "The film is modelled by 8 cubic, periodic and stoichiometric cells of 168 atoms, with no surface and no hydrogen of their own. A learned potential cooled each from a melt, at 270 K/ps from 1,900 to 700 K, at no pressure. r²SCAN relaxed the cells to zero pressure, though a cube keeps a shear stress of about 1 GPa, and aged them: it put a vacancy (neutral, and +2) or a proton at each O, or a hydride beside each metal atom, relaxed, undid that and relaxed again, and kept any form that was over 0.04 eV lower with no O–O or metal–metal bond. A wider search can still find lower ones. A sputtered or ALD film isn't made so, and its structure may differ.", "known_errors": "At three sites in r²SCAN with a whole hole, a 3×3×3 mesh in place of the four k-points changed the cross-section by 1% on average, and moved the edge and peaks by at most 0.1 eV, though a faint peak can come or go. No larger cell was tried, and no second code has repeated a spectrum.", "lab_check": "Six measured peaks of crystalline β-Ga₂O₃, In₂O₃ and Mg(OH)₂ were compared with our nearest ones. On the scale that we had fixed beforehand, from the highest peaks of ZnO and MgO, r²SCAN's with a whole hole were 1.0 eV off on average, or 30% of the peaks' spacing, which misses our bar of 15%. That matched different peaks of MgO, so after seeing the spectra we set the scale here on ZnO alone. On it the miss is 0.5 eV (15%) with a whole hole in either functional, which is no fresh test. Half a hole does as well on the oxides, but gives no separate first peak in the hydroxide. The heights weren't checked, and we found no measured spectrum of a film like these or of a defect.", "series": "O K edges: added H atoms in amorphous InGaZnO₄ (cooled at 270 K/ps)", "cell": {"name": "cell 4, site 136", "atoms_with_no_defect": "In24 Ga24 Zn24 O96", "side_Å": 12.87, "film's_density_g/cm³": 5.75}, "charge": "+1", "hydrogen_is": "a hydroxyl", "atoms_within_4_Å_of_the_defect_or_described_below,_by_their_numbers_in_this_cell,_xyz_in_Å": "H 168: 0.00 0.00 0.00; O 142: 0.05 0.68 -0.68; Ga 28: 1.66 1.55 -0.97; O 131: 0.26 -2.31 0.89; O 128: -2.54 0.40 0.41; In 20: -1.90 1.66 -1.01; Zn 50: -1.32 -1.89 1.87; In 8: -0.02 -3.03 -1.17; O 77: 0.46 -1.78 -2.68; O 146: 2.67 1.88 0.53; O 110: -0.73 1.99 2.59; O 155: -2.38 -1.33 -2.01; O 136: 2.74 0.50 -2.09; Ga 43: -3.41 -1.08 -0.43; O 116: -1.41 -0.58 3.31; In 3: -0.98 -0.56 -3.50; O 130: 1.03 2.88 -2.05; O 164: 3.43 -0.96 0.99; Zn 66: 2.62 -2.60 0.30; In 14: -2.64 0.96 2.43; Zn 63: 2.28 -1.37 -2.73; O 111: -1.72 1.39 -3.11; O 125: -3.12 -2.00 1.25; O 117: -1.61 3.56 -0.18", "about_this_form": ["The perfect film here is a lower form of the cell, to which the search for this defect led."], "O": "atom 142", "is": "a hydroxyl's O", "neighbours_(and_how_many_O_each_metal_has)": "Ga at 1.85 Å (4 O), In at 2.21 Å (5 O); H at 0.967 Å", "from_the_defect_Å": 0.97, "in_the_perfect_film": "Ga at 1.82 Å (4 O), In at 2.10 Å (5 O), In at 2.45 Å (6 O)", "moved_from_there_Å": 0.63, "initial-state_shift_in_r²SCAN_eV": 1.1, "of_which_the_change_from_the_perfect_film_eV": 1.7, "absorption_in_the_perfect_film": {"cross-section_in_Mb_at_every_0.5_eV_from_528_eV": {"r²SCAN, whole hole": "0.00 0.00 0.00 0.00 0.02 0.05 0.16 0.40 0.66 0.75 0.75 0.76 0.69 0.56 0.52 0.62 0.73 0.79 0.79 0.75 0.80 0.82 0.76 0.67 0.58 0.47 0.40 0.37 0.38 0.39 0.37 0.35 0.34 0.33 0.32 0.31 0.32 0.35 0.36 0.37 0.34", "r²SCAN, half a hole": "0.00 0.00 0.00 0.01 0.03 0.08 0.20 0.43 0.65 0.75 0.79 0.77 0.70 0.60 0.58 0.69 0.81 0.86 0.86 0.87 0.97 1.04 0.99 0.90 0.78 0.63 0.53 0.49 0.49 0.49 0.45 0.42 0.40 0.39 0.37 0.36 0.38 0.41 0.42 0.39 0.37", "LAK, whole hole": "0.00 0.00 0.00 0.00 0.02 0.06 0.18 0.42 0.66 0.74 0.74 0.74 0.65 0.54 0.51 0.62 0.73 0.77 0.74 0.70 0.76 0.80 0.73 0.64 0.55 0.47 0.41 0.38 0.37 0.39 0.37 0.34 0.33 0.32 0.31 0.31 0.32 0.33 0.35 0.35 0.33"}, "peaks_in_eV_(and_Mb)": {"r²SCAN, whole hole": "533.4 (0.76), 536.7 (0.80), 538.4 (0.83), 547.3 (0.37)", "r²SCAN, half a hole": "533.1 (0.79), 538.5 (1.04), 546.9 (0.42)", "LAK, whole hole": "533.3 (0.74), 536.5 (0.77), 538.4 (0.80)"}, "edge_eV": {"r²SCAN, whole hole": 531.23, "r²SCAN, half a hole": 531.12, "LAK, whole hole": 531.17}, "mean_energy_eV": {"r²SCAN, whole hole": 538.32, "r²SCAN, half a hole": 538.52, "LAK, whole hole": 538.29}}, "absorption_with_the_defect": {"cross-section_in_Mb_at_every_0.5_eV_from_528_eV": {"r²SCAN, whole hole": "0.00 0.00 0.00 0.00 0.00 0.00 0.00 0.00 0.00 0.02 0.06 0.15 0.38 0.78 1.03 1.07 1.15 1.22 1.01 0.92 1.03 1.02 0.90 0.82 0.82 0.74 0.59 0.51 0.43 0.37 0.38 0.38 0.35 0.31 0.31 0.33 0.37 0.41 0.41 0.40 0.42", "r²SCAN, half a hole": "0.00 0.00 0.00 0.00 0.00 0.00 0.00 0.00 0.00 0.02 0.05 0.12 0.25 0.40 0.51 0.64 0.83 0.97 0.94 0.96 1.15 1.21 1.08 1.05 1.21 1.19 0.99 0.76 0.60 0.54 0.52 0.46 0.40 0.37 0.38 0.43 0.47 0.47 0.45 0.46 0.47", "LAK, whole hole": "0.00 0.00 0.00 0.00 0.00 0.00 0.00 0.00 0.00 0.03 0.10 0.19 0.41 0.79 1.06 1.10 1.14 1.19 1.01 0.91 0.99 0.98 0.86 0.75 0.74 0.71 0.59 0.51 0.43 0.36 0.35 0.38 0.35 0.32 0.30 0.31 0.34 0.38 0.40 0.39 0.42"}, "peaks_in_eV_(and_Mb)": {"r²SCAN, whole hole": "536.4 (1.23), 538.2 (1.05)", "r²SCAN, half a hole": "536.6 (0.97), 538.3 (1.22), 540.2 (1.23)", "LAK, whole hole": "536.4 (1.20), 538.2 (1.00)"}, "edge_eV": {"r²SCAN, whole hole": 533.78, "r²SCAN, half a hole": 533.99, "LAK, whole hole": 533.69}, "mean_energy_eV": {"r²SCAN, whole hole": 539.34, "r²SCAN, half a hole": 540.12, "LAK, whole hole": 539.25}}, "change_from_the_perfect_film_eV": {"edge": {"r²SCAN, whole hole": 2.55, "r²SCAN, half a hole": 2.87, "LAK, whole hole": 2.51}, "mean energy": {"r²SCAN, whole hole": 1.02, "r²SCAN, half a hole": 1.59, "LAK, whole hole": 0.97}}, "run_times": ["r²SCAN ground state, with core levels and field gradients, in VASP, 2 runs (168 to 169 atoms): 625 to 657 s each on 16 vCPUs (AMD EPYC, Intel Xeon).", "r²SCAN single point with a core hole, and its absorption at that density, in VASP, 2 runs (168 to 169 atoms): 1,831 to 2,527 s each on 16 vCPUs (AMD EPYC, Intel Xeon).", "r²SCAN single point with half a core hole, and its absorption at that density, in VASP, 2 runs (168 to 169 atoms): 2,006 to 2,937 s each on 16 vCPUs (AMD EPYC, Intel Xeon).", "LAK single point with a core hole, and its absorption at that density, in VASP, 2 runs (168 to 169 atoms): 2,136 to 2,190 s each on 16 vCPUs (AMD EPYC).", "LAK ground state, with core levels and field gradients, in VASP, 2 runs (168 to 169 atoms): 890 to 1,063 s each on 16 vCPUs (Intel Xeon)."]}